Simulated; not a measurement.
{"formula": "BP", "crystal": "BP", "space_group": "F-43m", "property": "how much a point defect lowers the lattice thermal conductivity", "of": {"defect": "In on B's site", "site": "4a (0, 0, 0)", "charge": 0, "unpaired_electrons": 0, "guest's_distance_from_that_site_in_r²SCAN_Å": 0.0, "masses_amu": {"In": 114.8, "B": 10.8}, "1e20_per_cm3_as_percent_of_the_atoms": 0.12}, "series": ["Defects on B's site in BP, at a charge of 0, as scatterers of heat", "In on B's site in BP, at each charge, as a scatterer of heat", "In on B's site in different crystals, at a charge of 0, as a scatterer of heat"], "method": {"programs": "VASP 6.6.1 for the forces, phono3py 4.13 for three-phonon scattering and the Boltzmann equation, FourPhonon 1.3 for four-phonon scattering, and our own scripts for the sum over the three lowest branches, isotope scattering (by Tamura's formula), relaxations, force constants and T-matrix", "steps": ["The defect's spin and starting structure were taken from a separate search of ours in VASP, among several structures. By that search's energies in r²SCAN, set against HSE06's band edges, this is its stable charge for Fermi levels from 0 to 1.96 eV above the valence-band top, in a gap of 1.96 eV.", "It was relaxed in r²SCAN in supercells of 64 and 216 sites, and from r²SCAN's structure in HSE06 and in PBEsol in 64, each at that method's own lattice constants. Since one k-point can distort a defect in the small supercell, r²SCAN relaxed it there with 4 symmetric ones, and the force that one alone then leaves was taken out of the other two methods' relaxations. Its distances and stretching constants are given for the large supercell in r²SCAN, and for the small one in the other two.", "In each of those, force constants were calculated for the guest and its first neighbours, and for any far-moved or spin-bearing atoms and their neighbours, by moves of ±0.02 Å, with symmetry used for equivalent atoms. HSE06 and PBEsol take the change from the small supercell to the large one from r²SCAN. Further out, to about 9 Å, the change in the force constants comes from the defect's strain and the pure crystal's third-order constants.", "Each phonon's rate of scattering is the T-matrix's, which holds to all orders for one defect in an endless crystal (after Mingo and others, 2010). It's averaged over the defect's orientations, multiplied by the concentration, and added to the phonon's other rates. A rate that is given for a frequency is a weighted mean over the phonons within about 12% of it, each scaled to it as the fourth power (or within about 20% and as the square, for the pure crystal's). So near a sharp resonance it can be far from the rate at that very frequency. Mass and bonds interfere, so their separate parts don't add up to the whole. A resonance here is a frequency at which one scattering channel's phase shift rises through an odd multiple of π/2, where that channel scatters as strongly as it can. It may be sharp or very broad, and is counted only if the shift goes on by at least 0.1π before it falls back. The shifts are found with the crystal's spectrum smoothed over about 0.2% of its highest frequency, so a resonance that needs a sharper feature of that spectrum, such as a flat band's edge, isn't counted. In 200 tests on coarser grids of frequencies and wavevectors, 96% gave the same result within 3%. In the others the lowest resonance moved by up to 60%, or was found on only one grid.", "The pure crystal was relaxed in each method, at 0 K and with no thermal expansion. HSE06's was relaxed in r²SCAN with the hybrid's change in the forces and stress added, as found in a supercell of 64 atoms.", "Its harmonic force constants come from moving each atom by ±0.02 Å, in r²SCAN in a supercell of 216 atoms. HSE06's and PBEsol's are those, plus the method's own difference from r²SCAN in 64 atoms. Each supercell has one k-point, away from Γ, and a cutoff of 420 eV. The dipoles' long-range part has VASP's Born charges in PBEsol, and the electronic permittivity in r²SCAN from our DFT code.", "Its third- and fourth-order constants were fitted to the forces in small, randomly shaken supercells, in r²SCAN and in PBEsol. HSE06 has no fit of its own. It takes r²SCAN's, with the third order multiplied by 1.04, the ratio of the two methods' cubic forces in one shaken supercell.", "The conductivity is the lattice's alone, with three-phonon, four-phonon and natural isotope scattering, and is a mean over directions unless one is named. Relaxation times were summed over a mesh of 29,791 wavevectors, except in the three lowest branches, which our own script summed over 6,000 distinct ones that crowd towards Γ. There the three- and four-phonon rates are interpolated, with the three-phonon ones near Γ calculated on meshes two and four times as fine. For longer waves than were calculated, both are taken to fall as the square of the frequency. What the full solution of the Boltzmann equation adds to the relaxation times' result was taken from a mesh of 9,261 wavevectors, and the tunnelling between branches was added."], "known_error": "This method missed our pass mark against measurements at 300 K. For 11 impurities that give few free carriers, r²SCAN's added thermal resistivity is typically off by a factor of 1.6, either way, where the mark was 1.5. The worst three are off by 2.5 to 3, and the conductivity itself typically by 22%. Of 21 pairs of their samples that differ clearly, 15 are in the right order. A twelfth impurity gave no result. The change in the force constants is cut off beyond the nearest atoms, in every method alike. Against r²SCAN's own forces for a frozen sound wave, on ten dopants, that put the bonds' part of the scattering off by about 10% in the middle of the acoustic band, and by a typical factor of 1.5 (2.7 at worst) at the lowest frequencies tested, either way. Against published calculations of 12 defects, r²SCAN's added resistivity is within 40% for nine. For three shallow dopants it's about two to four times smaller than theirs, which we haven't explained."}, "results": {"r²SCAN": {"mean_conductivity_at_300_K_W_per_m_K": {"pure": 452, "1e17 per cm³": 445, "1e18 per cm³": 411, "1e19 per cm³": 303, "1e20 per cm³": 132, "1e21 per cm³": 39.0}, "defects_per_cm3_that_lower_it_by": {"a tenth": 1.2e+18, "half": 2.8e+19}, "with_1e20_defects_per_cm3": {"fall_at_300_K_percent": 71, "added_thermal_resistivity_at_300_K_m_K_per_kW": 5.4, "conductivity_at_300_K_with_part_of_the_scattering_W_per_m_K": {"the change of mass alone": 135, "the change of the bonds alone": 227}, "other_conductivities_W_per_m_K": {"at 200 K": {"pure": 903, "with_defects": 190}, "at 400 K": {"pure": 297, "with_defects": 106}, "at 600 K": {"pure": 177, "with_defects": 78.4}, "with boundaries that limit free paths to 20 nm, at 300 K": {"pure": 34.1, "with_defects": 26.1}, "with boundaries that limit free paths to 100 nm, at 300 K": {"pure": 105, "with_defects": 55.8}, "with boundaries that limit free paths to 1000 nm, at 300 K": {"pure": 272, "with_defects": 86.5}}, "below_which_half_of_the_heat_is_carried_by_relaxation_times_at_300_K": {"frequency_THz": {"pure": 5.7}, "free_path_nm": {"pure": 540}}, "mean_scattering_rates_of_phonons_at_300_K_per_ns": {"1.5 THz": {"by_the_defects": 0.62, "by_their_mass_alone": 0.47, "by_their_bonds_alone": 0.05, "in_the_pure_crystal": 2.3}, "2 THz": {"by_the_defects": 2.9, "by_their_mass_alone": 1.8, "by_their_bonds_alone": 0.16, "in_the_pure_crystal": 4.8}, "3 THz": {"by_the_defects": 120, "by_their_mass_alone": 18, "by_their_bonds_alone": 0.89, "in_the_pure_crystal": 7.2}, "4 THz": {"by_the_defects": 250, "by_their_mass_alone": 220, "by_their_bonds_alone": 3.5, "in_the_pure_crystal": 6.8}, "6 THz": {"by_the_defects": 60, "by_their_mass_alone": 130, "by_their_bonds_alone": 77, "in_the_pure_crystal": 15}, "8 THz": {"by_the_defects": 120, "by_their_mass_alone": 77, "by_their_bonds_alone": 140, "in_the_pure_crystal": 36}}}, "lowest_resonance": {"frequency_THz": 3.5}, "the_guest's_neighbours": [{"to": "4 P", "distance_Å": 2.32, "stretching_constant_eV_per_Å2": 14.2}], "B's_neighbours_in_the_pure_crystal": [{"to": "4 P", "distance_Å": 1.96, "stretching_constant_eV_per_Å2": 9.3}], "principal_stiffnesses_against_moving_that_atom_alone_eV_per_Å2": {"In": [20.1, 20.1, 20.1], "B in the pure crystal": [19.9, 19.9, 19.9]}}, "HSE06": {"mean_conductivity_at_300_K_W_per_m_K": {"pure": 513, "1e17 per cm³": 506, "1e18 per cm³": 470, "1e19 per cm³": 342, "1e20 per cm³": 143, "1e21 per cm³": 42.1}, "defects_per_cm3_that_lower_it_by": {"a tenth": 1.3e+18, "half": 2.6e+19}, "with_1e20_defects_per_cm3": {"fall_at_300_K_percent": 72, "added_thermal_resistivity_at_300_K_m_K_per_kW": 5.0, "conductivity_at_300_K_with_part_of_the_scattering_W_per_m_K": {"the change of mass alone": 146, "the change of the bonds alone": 241}, "other_conductivities_W_per_m_K": {"at 200 K": {"pure": 1010, "with_defects": 204}, "at 400 K": {"pure": 339, "with_defects": 115}, "at 600 K": {"pure": 202, "with_defects": 86.5}, "with boundaries that limit free paths to 20 nm, at 300 K": {"pure": 35.3, "with_defects": 26.9}, "with boundaries that limit free paths to 100 nm, at 300 K": {"pure": 112, "with_defects": 58.5}, "with boundaries that limit free paths to 1000 nm, at 300 K": {"pure": 305, "with_defects": 92.0}}, "below_which_half_of_the_heat_is_carried_by_relaxation_times_at_300_K": {"frequency_THz": {"pure": 5.9}, "free_path_nm": {"pure": 550}}, "mean_scattering_rates_of_phonons_at_300_K_per_ns": {"1.5 THz": {"by_the_defects": 0.62, "by_their_mass_alone": 0.46, "by_their_bonds_alone": 0.053, "in_the_pure_crystal": 2.2}, "2 THz": {"by_the_defects": 2.9, "by_their_mass_alone": 1.7, "by_their_bonds_alone": 0.17, "in_the_pure_crystal": 4.2}, "3 THz": {"by_the_defects": 140, "by_their_mass_alone": 17, "by_their_bonds_alone": 0.94, "in_the_pure_crystal": 6.2}, "4 THz": {"by_the_defects": 200, "by_their_mass_alone": 210, "by_their_bonds_alone": 3.6, "in_the_pure_crystal": 6.6}, "6 THz": {"by_the_defects": 60, "by_their_mass_alone": 140, "by_their_bonds_alone": 97, "in_the_pure_crystal": 12}, "8 THz": {"by_the_defects": 120, "by_their_mass_alone": 77, "by_their_bonds_alone": 140, "in_the_pure_crystal": 32}}}, "lowest_resonance": {"frequency_THz": 3.4}, "the_guest's_neighbours": [{"to": "4 P", "distance_Å": 2.3, "stretching_constant_eV_per_Å2": 15.1}], "B's_neighbours_in_the_pure_crystal": [{"to": "4 P", "distance_Å": 1.96, "stretching_constant_eV_per_Å2": 10.1}], "principal_stiffnesses_against_moving_that_atom_alone_eV_per_Å2": {"In": [20.4, 20.4, 20.4], "B in the pure crystal": [21.0, 21.0, 21.0]}}, "PBEsol": {"mean_conductivity_at_300_K_W_per_m_K": {"pure": 475, "1e17 per cm³": 469, "1e18 per cm³": 436, "1e19 per cm³": 319, "1e20 per cm³": 136, "1e21 per cm³": 40.5}, "defects_per_cm3_that_lower_it_by": {"a tenth": 1.3e+18, "half": 2.7e+19}, "with_1e20_defects_per_cm3": {"fall_at_300_K_percent": 71, "added_thermal_resistivity_at_300_K_m_K_per_kW": 5.2, "conductivity_at_300_K_with_part_of_the_scattering_W_per_m_K": {"the change of mass alone": 137, "the change of the bonds alone": 227}, "other_conductivities_W_per_m_K": {"at 200 K": {"pure": 938, "with_defects": 196}, "at 400 K": {"pure": 314, "with_defects": 109}, "at 600 K": {"pure": 187, "with_defects": 81.1}, "with boundaries that limit free paths to 20 nm, at 300 K": {"pure": 33.5, "with_defects": 25.8}, "with boundaries that limit free paths to 100 nm, at 300 K": {"pure": 104, "with_defects": 55.8}, "with boundaries that limit free paths to 1000 nm, at 300 K": {"pure": 280, "with_defects": 88.0}}, "below_which_half_of_the_heat_is_carried_by_relaxation_times_at_300_K": {"frequency_THz": {"pure": 5.5}, "free_path_nm": {"pure": 600}}, "mean_scattering_rates_of_phonons_at_300_K_per_ns": {"1.5 THz": {"by_the_defects": 0.75, "by_their_mass_alone": 0.53, "by_their_bonds_alone": 0.059, "in_the_pure_crystal": 2.5}, "2 THz": {"by_the_defects": 3.8, "by_their_mass_alone": 2.0, "by_their_bonds_alone": 0.19, "in_the_pure_crystal": 4.5}, "3 THz": {"by_the_defects": 390, "by_their_mass_alone": 22, "by_their_bonds_alone": 1.1, "in_the_pure_crystal": 5.9}, "4 THz": {"by_the_defects": 100, "by_their_mass_alone": 310, "by_their_bonds_alone": 4.4, "in_the_pure_crystal": 6.4}, "6 THz": {"by_the_defects": 67, "by_their_mass_alone": 100, "by_their_bonds_alone": 160, "in_the_pure_crystal": 13}, "8 THz": {"by_the_defects": 110, "by_their_mass_alone": 70, "by_their_bonds_alone": 120, "in_the_pure_crystal": 41}}}, "lowest_resonance": {"frequency_THz": 3.3}, "the_guest's_neighbours": [{"to": "4 P", "distance_Å": 2.31, "stretching_constant_eV_per_Å2": 14.0}], "B's_neighbours_in_the_pure_crystal": [{"to": "4 P", "distance_Å": 1.96, "stretching_constant_eV_per_Å2": 9.5}], "principal_stiffnesses_against_moving_that_atom_alone_eV_per_Å2": {"In": [19.0, 19.0, 19.0], "B in the pure crystal": [19.6, 19.6, 19.6]}}}, "agreement": "At 300 K, 1e20 of these defects per cm³ lower the mean conductivity by 71% in r²SCAN, 72% in HSE06 and 71% in PBEsol. So the methods agree closely on the added resistivity, whose largest value is 1.06 times the smallest. Beside that of the B that it replaces, the guest's mean stiffness is 1% higher in r²SCAN, 3% lower in HSE06 and 3% lower in PBEsol. In every method the change of mass alone scatters more than that of the bonds. The lowest resonance is at 3.5 THz in r²SCAN, 3.4 THz in HSE06 and 3.3 THz in PBEsol.", "structure": {"host": {"cell_in_Å": {"r²SCAN": {"a": 4.532}, "HSE06": {"a": 4.516}, "PBEsol": {"a": 4.521}}, "sites_in_r²SCAN": [["B", "4a", 0.0, 0.0, 0.0], ["P", "4c", 0.25, 0.25, 0.25]], "starting_structure": "a measured one from the Crystallography Open Database"}, "the_guest's_place_in_r²SCAN_as_fractions_of_the_cell": [0.0, 0.0, 0.0], "nearby_atoms_in_r²SCAN_in_Å_from_the_guest_with_x_along_a_and_y_in_the_plane_of_a_and_b": [["In", 0.0, 0.0, 0.0], ["P", 1.34, 1.34, 1.34], ["P", -1.34, -1.34, 1.34], ["P", -1.34, 1.34, -1.34], ["P", 1.34, -1.34, -1.34], ["B", -2.33, -2.33, 0.0], ["B", -2.33, 0.01, -2.33], ["B", 2.33, 0.01, 2.33], ["B", 0.0, -2.33, 2.33], ["B", 2.33, -2.33, -0.01], ["B", 0.01, -2.33, -2.33], ["B", -2.33, 2.33, -0.01], ["B", -2.33, 0.0, 2.33], ["B", 0.01, 2.33, 2.33], ["B", 2.33, 2.33, 0.0], ["B", 0.0, 2.33, -2.33], ["B", 2.33, 0.0, -2.33]]}, "notes": {"on all the methods": ["These values are for this defect alone, spread at random, with no clusters or precipitates. The higher concentrations may be far more than the crystal can dissolve.", "Spin–orbit coupling is left out.", "In r²SCAN, the added resistivity at 1e20 per cm³ changes by 0.37% without the finest mesh of wavevectors, by relaxation times.", "In the small supercell, one k-point leaves a force of up to 0.15 eV/Å in r²SCAN on the structure that was relaxed with several. So the defect feels its periodic images strongly there, and the other methods' differences from r²SCAN are less sure.", "The pure crystal's own force constants and scattering rates were calculated once beforehand, in 77 core-hours, which the runs below leave out."]}, "run_times": ["r²SCAN relaxation in VASP (64 atoms): 202 s on 32 vCPUs (Intel Xeon).", "r²SCAN relaxation in VASP, 2 runs (64 to 216 atoms): 33 to 485 s each on 16 vCPUs (Intel Xeon).", "r²SCAN force constants in VASP, 4 runs (64 to 216 atoms): 367 to 1,216 s each on 16 vCPUs (AMD EPYC, Intel Xeon).", "the change in the force constants, and the supercell's stability, 4 runs: 1 to 3 s each on 4 vCPUs (AMD EPYC).", "the T-matrix, and the Boltzmann equation in phono3py, 3 runs: 291 to 365 s each on 16 vCPUs (AMD EPYC, Intel Xeon).", "the scattering's phase shifts, for any resonances, 3 runs: 66 to 67 s each on 16 vCPUs (AMD EPYC).", "HSE06 relaxation in VASP (64 atoms): 187 s on 16 vCPUs (AMD EPYC).", "HSE06 force constants in VASP (64 atoms): 890 s on 16 vCPUs (AMD EPYC).", "PBEsol relaxation in VASP (64 atoms): 27 s on 16 vCPUs (Intel Xeon).", "PBEsol force constants in VASP (64 atoms): 138 s on 16 vCPUs (AMD EPYC)."]}